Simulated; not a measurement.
{"formula": "Pt3CrO8", "space_group": "P6_3mc", "property": "plasma frequency and Fermi velocity", "method": {"name": "r²SCAN", "program": "The DFT code and BoltzTraP2 26.3.1", "known_error": "In our tests on 28 metals, its plasma frequencies missed the measured ones by 13% in the median and were mostly too high, most of all in the magnets Fe and FeSn, at 1.7 and 2.6 times the measured."}, "notes": ["BoltzTraP2 interpolated the bands from 162 irreducible k-points. The sums over the Fermi surface are at 300 K, without spin–orbit coupling. The plasma frequency is Drude's, unscreened. All electrons are taken to have one mean free path λ, which isn't calculated. Correlations that make electrons heavier are left out.", "These are the figures of the magnetic order that is given, and can change much with that order.", "The remaining notes are on the crystal's structure and ground state.", "Without a U, r²SCAN can turn an insulating oxide or halide with moments into a metal.", "r²SCAN can give a metal moments that are too large, or that the real one lacks, and can choose the wrong order."], "caution": "Some of these results are doubtful; see the notes after them.", "values": {"plasma_frequency_eV": 0.38, "rms_fermi_velocity_1e5_m_per_s": 0.81, "resistivity_times_mean_free_path_1e-16_ohm_m2": 321, "lowest_plasma_frequency_eV": 0.24, "highest_plasma_frequency_eV": 0.43, "resistivity_times_mean_free_path_along_best_axis_1e-16_ohm_m2": 268, "resistivity_times_mean_free_path_along_worst_axis_1e-16_ohm_m2": 532, "spin_polarisation_of_current_percent": 100}, "structure": {"cell": {"a": 6.091, "c": 8.601}, "sites": [["Pt", "6c", 0.1678, 0.8322, 0], ["Cr", "2b", "1/3", "2/3", 0.2881], ["O", "2a", 0, 0, 0.1124], ["O", "2b", "1/3", "2/3", 0.8863], ["O", "6c", 0.1683, 0.8317, 0.3861], ["O", "6c", 0.4754, 0.5246, 0.1339]], "relaxed_in": "r²SCAN", "starting_structure": "a calculated one from the Alexandria database"}, "ground_state": {"method": "r²SCAN", "program": "dft", "energy_above_hull_meV_per_atom": 106, "magnetic_order": "ferromagnetic", "kind_of_order_is_decided_in_this_method": false}, "notes_on_the_results": {"notes": ["The plasma frequency is 0.43 eV in the ab plane and 0.24 along c, with a root mean square of 0.38.", "The resistivity times λ is 268 × 10⁻¹⁶ Ω m² in the ab plane and 532 along c, with a harmonic mean of 321.", "The mean plasma frequency is 0.38 eV for the majority spin and 0.00 eV for the minority spin, which add in squares. In these sums the two spins have 0.10 and 0.00 states per eV and atom. With one relaxation time, the current's spin polarisation is 100%, in favour of the majority spin.", "In this method it has few carriers, whose number rests on a slight overlap of the bands, so these figures are only rough.", "The remaining notes are on the crystal's structure and ground state.", "The magnetic order is undecided, since the lowest states are too close to rank with confidence.", "The Cr ions lie on a symmetry axis and, by a rough count from the net moment, may have their d level partly filled, and no run started from a Jahn–Teller distortion that alternates from ion to ion. So r²SCAN could have missed a gap that needs such a distortion, or an order of the orbitals or charges."]}, "run_times": {"this_property": ["r²SCAN single point with band energies, 5 runs (24 atoms, 384 k-points, spin-polarised): from 57 s (bands at 80 k-points) to 2.2 min (bands at 320 k-points) on 16 vCPUs (AMD EPYC), summing to 7.4 min.", "BoltzTraP2, band interpolation and Boltzmann transport, 3 runs (24 atoms, 7 bands): from 3 s (162 irreducible k-points) to 4 s (80 irreducible k-points) on 4 vCPUs (AMD EPYC), summing to 11 s.", "Together these used 2.0 vCPU-hours."]}}